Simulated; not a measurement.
{"formula": "Rb2PtCl6", "space_group": "Fm-3m", "property": "lattice thermal conductivity", "of": {"temperature_K": 300}, "method": {"name": "the phonons' Boltzmann equation with three-phonon, four-phonon and isotope scattering, and wave-like tunnelling between branches, on forces from r²SCAN+rVV10", "program": "The DFT code, phono3py 4.13 and FourPhonon 1.3, with our own scripts for the force constants", "known_error": "In our test of r²SCAN near 300 K on 7 crystals with such strongly damped phonons, it was typically a factor of 1.4 from the measured value, and mostly too low."}, "notes": ["The conductivity is a mean over directions, for the perfect lattice as it is at 0 K, whether or not that survives to this temperature.", "The force constants were fitted to the forces in 56 randomly displaced supercells, with Born charges found by perturbation theory with r²SCAN.", "The strongest bonds set the cubic forces' share, which says little of a loosely held atom.", "The carriers' medians are weighted by the heat that each mode carries, and that of the free path needn't be the product of the other two. These medians follow whichever modes still carry the heat, so more scattering can raise them.", "Branches are counted from the lowest at each wavevector.", "The phonons' mesh has 1,331 wavevectors, and a listed mode's share of the heat is that of all its equivalent wavevectors together. The modes nearest Γ also stand for the longer waves that the mesh misses, so their shares, and those of the lowest frequencies, depend on the mesh. The four-phonon rates are sampled at random, so the lifetime and share of a mode that is scattered mostly that way can be far off.", "Tunnelling between branches is in the conductivity, and is left out of the shares of the heat and of the medians.", "Wavevectors q are in the reciprocal axes of the conventional cell.", "The values leave out spin–orbit coupling.", "The remaining notes are on the crystal's structure and ground state.", "In our tests on compounds of Rh, Ir, Pd, Pt or Au with oxygen or a halogen, the gap in r²SCAN+rVV10 was typically 30 to 50% narrower than HSE06's, which may itself be too wide.", "With spin–orbit coupling a gap in r²SCAN+rVV10 is usually too narrow, so it needn't be nearer the real one than the gap without."], "caution": "Some of these results are doubtful; see the notes after them.", "values": {"conductivity_W_per_m_K": 0.93, "isotopically_pure_conductivity_W_per_m_K": 0.95, "conductivity_in_100_nm_grains_W_per_m_K": 0.82, "frequency_below_which_heat_is_carried_in_100_nm_grains_cm-1": {"50%": 40, "90%": 62}, "percent_of_heat_by_the_lowest_three_branches_in_100_nm_grains": 86, "lattice_thermal_diffusivity_mm2_per_s": 0.63, "isochoric_heat_capacity_MJ_per_m3_K": 1.48, "heat_carriers": {"median_free_path_nm": 11, "median_speed_km_per_s": 1.5, "median_lifetime_ps": 7.1, "percent_of_heat_capacity_that_carries_half_the_heat": 2.4}, "frequency_below_which_heat_is_carried_cm-1": {"50%": 38, "90%": 61}, "percent_of_heat_by_frequency_cm-1": {"0 to 20": 16, "20 to 30": 15, "30 to 40": 25, "40 to 50": 26, "50 to 60": 8, "60 to 70": 4, "70 to 80": 1, "80 to 90": 1, "over 90": 4}, "percent_of_heat_by_branch": {"1": 25, "2": 31, "3": 31, "4": 1, "5": 3, "6": 1, "7 to 27": 7}, "modes_that_carry_the_most_heat": [{"branch": 3, "at": "q = (1/11, 1/11, 1/11)", "equivalent_wavevectors": 8, "frequency_cm-1": 16, "speed_km_per_s": 3.0, "lifetime_ps": 15, "percent_of_heat": 3.0}, {"branch": 3, "at": "q = (3/11, 1/11, 1/11)", "equivalent_wavevectors": 24, "frequency_cm-1": 29, "speed_km_per_s": 2.7, "lifetime_ps": 7.7, "percent_of_heat": 2.7}, {"branch": 3, "at": "q = (2/11, 0, 0)", "equivalent_wavevectors": 6, "frequency_cm-1": 17, "speed_km_per_s": 2.6, "lifetime_ps": 23, "percent_of_heat": 2.7}, {"branch": 3, "at": "q = (5/11, 3/11, 1/11)", "equivalent_wavevectors": 48, "frequency_cm-1": 48, "speed_km_per_s": 2.0, "lifetime_ps": 7.1, "percent_of_heat": 2.5}, {"branch": 3, "at": "q = (3/11, 3/11, 1/11)", "equivalent_wavevectors": 24, "frequency_cm-1": 38, "speed_km_per_s": 2.5, "lifetime_ps": 8.5, "percent_of_heat": 2.3}, {"branch": 3, "at": "q = (4/11, 2/11, 2/11)", "equivalent_wavevectors": 24, "frequency_cm-1": 42, "speed_km_per_s": 2.4, "lifetime_ps": 7.8, "percent_of_heat": 2.0}, {"branch": 3, "at": "q = (4/11, 2/11, 0)", "equivalent_wavevectors": 24, "frequency_cm-1": 37, "speed_km_per_s": 2.4, "lifetime_ps": 7.5, "percent_of_heat": 1.9}, {"branch": 3, "at": "q = (5/11, 1/11, 1/11)", "equivalent_wavevectors": 24, "frequency_cm-1": 42, "speed_km_per_s": 2.3, "lifetime_ps": 8.5, "percent_of_heat": 1.9}], "heat_capacity_weighted_anharmonic_linewidth_percent_of_frequency": 4.4, "that_linewidth_without_four_phonon_scattering_percent": 2.6, "cubic_forces_at_classical_thermal_displacements_percent_of_harmonic": 20, "four_phonon_percent_of_heat_carrying_phonons_scattering": 33, "tunnelling_percent_of_conductivity": 11}, "structure": {"cell": {"a": 9.824}, "sites": [["Rb", "8c", 0.25, 0.25, 0.25], ["Pt", "4a", 0, 0, 0], ["Cl", "24e", 0.2374, 0, 0]], "relaxed_in": "r²SCAN+rVV10", "starting_structure": "a measured one from the Crystallography Open Database"}, "ground_state": {"method": "r²SCAN+rVV10", "program": "dft", "energy_above_hull_meV_per_atom": 0, "magnetic_order": "none"}, "notes_on_the_results": {"notes": ["The conductivity would be 67% higher without four-phonon scattering, and 2% lower in the relaxation-time approximation. The rise without four-phonon scattering is more than those collisions' share suggests, partly since it rests on modes with little other scattering, which are sampled coarsely.", "Our own correction for the longest sound waves, which phono3py's mesh samples poorly, gives 5% of the conductivity.", "The grains' walls are taken to scatter every phonon. The conductivity in grains includes 0.10 W/(m K) of tunnelling, which was calculated again with the walls' scattering added to the modes' widths.", "Tunnelling isn't calculated again for the mean values without four-phonon scattering and with one isotope of each element, but is held at 0.10 W/(m K).", "By the fitted force constants, the lowest optical mode at Γ is 58 cm⁻¹, with 100% of its kinetic energy on Cl; and the lowest mode of the waves that double the cell, at L, is 33 cm⁻¹, moving the atoms mostly across the wavevector, with 39% of its kinetic energy on Pt, 39% on Cl and 22% on Rb. Under 40 cm⁻¹ the fit can be off by tens of cm⁻¹, and can hide a weak instability. A mode can be low because its atoms are heavy, so these shares needn't show which atom is held most loosely.", "At 300 K its phonons are strongly damped. Heat then also shifts their frequencies, which is left out, and can change the value by a third or more.", "A separate calculation of its harmonic spectrum, by frozen waves, found no imaginary mode at its own wavevectors."]}, "run_times": {"this_property": ["Drawing of randomly displaced supercells: 1 s on 4 vCPUs (AMD EPYC).", "r²SCAN+rVV10 single point, 42 runs: from 12 s (27 atoms, 4 k-points) to 24 s (27 atoms, 9 k-points) on 4 vCPUs (AMD EPYC), summing to 11 min.", "r²SCAN+rVV10 single point, 18 runs (45 atoms): from 6 s to 14 s (both of those: 4 k-points) on 16 vCPUs (AMD EPYC), summing to 2.8 min.", "r²SCAN DFPT permittivity and Born charges with their ground state (9 atoms, 4×4×4 k-mesh, further k-points of its own for the field's response): 17 s on 4 vCPUs (AMD EPYC).", "phono3py and FourPhonon, phonon Boltzmann transport with three-phonon scattering and randomly sampled four-phonon processes, after a fit of force constants to given forces (9 atoms, 1,331 three-phonon q-points): 85 s on 16 vCPUs (Intel Xeon).", "Together these used 1.9 vCPU-hours."]}}